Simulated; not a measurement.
{"formula": "Y12Ni6Zn", "space_group": "Im-3", "property": "Bader charges", "method": {"name": "r²SCAN, with Bader's analysis of the density", "program": "our DFT code", "known_error": "In our tests on over 100 crystals, our DFT code's and VASP's mean charges of an element differed by 0.01 e in the median, and by about 0.3 e at most, in perchlorates, where our DFT code's match a calculation with all the electrons."}, "notes": ["A Bader charge is not an oxidation state: in a salt it's usually smaller, and in an alloy it also counts how the atoms share the space.", "Our own script averages the atoms' charges, and gives any maximum of the density on a bond between two like atoms of a non-metal or metalloid to those atoms.", "Electrons between the atoms, as in an electride, count as an atom's unless the density has a maximum there."], "caution": "The crystal's structure or ground state is in some doubt; see the notes after the results.", "values": {"mean_charges_e": {"Y": 1.22, "Ni": -1.82, "Zn": -2.29}, "mean_basin_volumes_Å3": {"Y": 20.3, "Ni": 25.6, "Zn": 41.1}, "electrons_outside_the_atoms_per_formula_unit": 1.36}, "structure": {"cell": {"a": 9.677}, "sites": [["Y", "24g", 0, 0.1872, 0.3015], ["Ni", "12e", 0.1213, 0, 0.5], ["Zn", "2a", 0, 0, 0]], "relaxed_in": "r²SCAN", "starting_structure": "a calculated one from the Alexandria database"}, "ground_state": {"method": "r²SCAN", "program": "our DFT code", "energy_above_hull_meV_per_atom": 16, "magnetic_order": "ferromagnetic", "kind_of_order_is_decided_in_this_method": false}, "notes_on_the_results": {"notes": ["The density has maxima away from the nuclei, whose 1.36 electrons per formula unit belong to no atom.", "The basins leave out 3% of the cell, where the density is under 0.001 electrons per bohr³ or belongs to no atom.", "The remaining notes are on the crystal's structure and ground state.", "The magnetic order is undecided, since the lowest states are too close to rank with confidence. DFT often gives a metal weak moments that the real one lacks, so this one's may not be real."]}, "run_times": {"this_property": ["Our DFT code, r²SCAN single point with Bader charges (19 atoms, 6×6×6 k-mesh, spin-polarised): 57 s on 16 vCPUs (AMD EPYC)."]}}